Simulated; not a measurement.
{"formula": "AcSbOS2", "space_group": "P4/nmm", "property": "electric field gradients and quadrupole couplings", "method": {"name": "r²SCAN+rVV10", "program": "dft", "known_error": "In our tests on 74 crystals, 83 quadrupole couplings of various elements lay typically 10% from the measured ones, and within 25% four times in five, though small ones can be far off."}, "notes": ["The gradients are for atoms at rest. Vzz is the tensor's principal value of largest size. A coupling is the size of eQVzz/h, for the isotope's tabulated quadrupole moment Q (Stone, IAEA, INDC(NDS)-0833, 2021). A site's number counts its element's sites in the structure's order.", "Spin–orbit coupling is left out, which can move the gradients at and beside Sb. In our tests it moved some heavy elements' by next to nothing, and Bi's in Bi₂Se₃ by over half.", "We haven't compared a gradient at Ac with measurement, so the known error doesn't cover it."], "caution": "The crystal's structure or ground state is in some doubt; see the notes after the results.", "structure": {"origin_choice": 2, "cell": {"a": 4.066, "c": 13.899}, "sites": [["Ac", "2c", 0.25, 0.25, 0.0972], ["Sb", "2c", 0.25, 0.25, 0.6279], ["O", "2a", 0.75, 0.25, 0], ["S", "2c", 0.25, 0.25, 0.383], ["S", "2c", 0.25, 0.25, 0.7988]], "relaxed_in": "r²SCAN+rVV10", "starting_structure": "a calculated one from the Alexandria database"}, "values": {"sites": {"Ac": {"Vzz_1e21_V_per_m2": 17.5, "asymmetry": 0.0}, "Sb": {"Vzz_1e21_V_per_m2": -28.4, "asymmetry": 0.0, "Vzz_axis": "along c (towards a neighbouring S)", "isotope": "121Sb", "quadrupole_coupling_size_MHz": 372, "highest_NQR_line_MHz": 112}, "O": {"Vzz_1e21_V_per_m2": 1.39, "asymmetry": 0.0, "isotope": "17O", "quadrupole_coupling_size_MHz": 0.863, "highest_NQR_line_MHz": 0.259}, "S1": {"Vzz_1e21_V_per_m2": -15.5, "asymmetry": 0.0, "isotope": "33S", "quadrupole_coupling_size_MHz": 26.0, "highest_NQR_line_MHz": 13.0}, "S2": {"Vzz_1e21_V_per_m2": 11.9, "asymmetry": 0.0, "isotope": "33S", "quadrupole_coupling_size_MHz": 20.0, "highest_NQR_line_MHz": 9.98}}}, "ground_state": {"method": "r²SCAN+rVV10", "program": "dft", "energy_above_hull_meV_per_atom": 16, "magnetic_order": "none"}, "notes_on_the_results": {"notes": ["By Löwdin's projections, Sb's p orbital along the axis of Vzz holds 0.85 electrons, and the two across it 0.74 each on average. These counts move charge from anions to cations, so they compare only between sites with like neighbours, and to about 0.03 electron. In our tests an imbalance of under 0.2 electron followed the gradient poorly.", "The remaining notes are on the crystal's structure and ground state.", "In r²SCAN+rVV10, a gap as narrow as this crystal's is often half the real one, or less."]}, "run_times": {"this_property": ["r²SCAN+rVV10 single point with electric field gradients (10 atoms, 243 k-points): 35 s on 4 vCPUs (Intel Xeon).", "r²SCAN+rVV10 single point (10 atoms, 243 k-points): 49 s on 4 vCPUs (Intel Xeon).", "Together these used 5.6 vCPU-minutes."]}}